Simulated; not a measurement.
{"material": "perovskite SrTiO₃ with 2 Ba for Sr and 2 Zr for Ti in 8 formula units, with its cations in a quasi-random order, stress-free", "wanted": "its permittivity, soft modes and gap, as a capacitor's dielectric", "series": ["perovskite SrTiO₃ with n times 1 Ba for Sr and 1 Zr for Ti, with its cations in a quasi-random order, stress-free: the share changes", "perovskite SrTiO₃ with 2 M for Sr and 2 Zr for Ti in 8 formula units, with its cations in a quasi-random order, stress-free: M changes", "perovskite SrTiO₃ with 2 Ba for Sr and 2 M for Ti in 8 formula units, with its cations in a quasi-random order, stress-free: M changes", "perovskite SrTiO₃ with 2 Ba for Sr in 8 formula units, made neutral, with its cations in a quasi-random order, stress-free: what makes it neutral changes", "perovskite ATiO₃ with 2 Ba for A and 2 Zr for Ti in 8 formula units, with its cations in a quasi-random order, stress-free: A changes"], "method": "Plane-wave PAW DFT in VASP 6.6.1 (a patched build, r10), at 0 K and without spin, in a neutral periodic cell, Sr₆Ba₂Ti₆Zr₂O₂₄. It has a cutoff of 600 eV, mostly the GW potentials, a correction for Pulay stress, and 8 k-points, moved a quarter of a step off Γ. Its cations' order is the one in that cell whose pair correlations are nearest to a random alloy's. The learned potential PET-MAD searched for distortions from 34 shaken starts, and PBEsol relaxed its lowest 3 minima and went on from the lowest. As the cell repeats, its added Ba and Zr atoms form endless rows of sites under 4 Å apart. Each functional relaxed the atoms and the lattice itself, and went on downhill wherever a vibration at Γ was unstable, alone or with a strain, whose stiffness was taken from the learned potential. So only distortions with this cell's period were tried. Force constants are by central differences: along all 117 directions in PBEsol, and along the soft and polar ones (18 in r²SCAN+rVV10 and 19 in the LDA) in the others, with PBEsol's between the rest. Optical permittivities and Born charges are by perturbation theory, which VASP doesn't have for meta-GGAs. So each permittivity that is labelled r²SCAN+rVV10 has that functional's structure and forces, but PBEsol's optical part and Born charges on that structure. For fields of 1 MV/cm, the atoms are relaxed at fixed strain under the field's forces on their zero-field Born charges, with the symmetry that the field leaves. Gaps are on a finer mesh through Γ. A hybrid's is for the r²SCAN+rVV10 structure, as PBEsol's gap there plus the hybrid's change from it on a coarse mesh. The dielectric-dependent hybrid is PBE0 with its share of exact exchange set to 1 over PBEsol's mean optical permittivity there.", "definitions": "Permittivities are relative and at fixed strain, for one domain with classical ions at 0 K, and have no part from moving walls, hopping defects or carriers. a, b and c are the conventional axes of the ideal perovskite structure, as this cell deforms them. Where it shears them, values along a, b and c are along the three perpendicular directions that lie nearest to them. A mean is a third of the trace. A numerical range is for every force constant being 0.1 eV/Å² stiffer or softer, and a permittivity is given as over a value where a direction that carries a dipole is too flat to resolve. The permittivity between two fields is the change in electric displacement over the change in field, each applied to the relaxed cell. An axis's soft mode is the lowest transverse vibration that gives at least a tenth of the ions' permittivity along it, or else the one that gives most. Where several give about a tenth, a slight change in the forces can change which that is. A negative frequency is an imaginary one. A polar distortion is one that allows a polarisation which the ions on their ideal sites wouldn't, and may be only a dopant's off-centring. Shifts are from the nearest ideal sites, less the anions' mean shift. Their polarisation has no part from the electrons, and includes that of the atoms that move around a dopant or vacancy, which isn't ferroelectricity. Space groups hold within 0.012 Å, and coordinations are Hoppe's effective ones. A cell's framework is the bonds of the cations on Ti's sites, up to 1.3 times each one's mean length. The cell counts as its phase while it keeps most of the ideal framework's bonds, gains few others, and keeps roughly its shape, so it may be tilted, distorted, or rebuilt around a dopant.", "known_errors": ["Against measurements, where the first method is judged by marks that were set beforehand. In these checks alone, a cell with any polar distortion counts as having a 1/ε of 0, since none of the measured crystals is ferroelectric.", "1/ε of titanates and KTaO₃ at room temperature, in r²SCAN+rVV10, PBEsol and the LDA: 5 values are off by a mean 46%, 61% and 32%, or with signs −43%, −61% and −12% (mark 20%). That misses. Scored again afterwards, with each polar cell's own permittivity: 5 values are off by a mean 36%, 42% and 32%, or with signs −33%, −41% and −12%.", "1/ε of rutile, titanates and BaZrO₃ under 50 K, in r²SCAN+rVV10, PBEsol and the LDA: 6 values are off by a mean 32%, 49% and 31%, or with signs −27%, −49% and −2.7% (mark 20%). That misses.", "1/ε between undoped oxides or their axes, in r²SCAN+rVV10, PBEsol and the LDA: 20 changes are off by 23%, 24% and 26% of their mean size (mark 50%); the sign is right in 20, 20 and 20 of 20 (mark 80%). That passes. Scored again afterwards, with each polar cell's own permittivity: 20 changes are off by 24%, 26% and 26% of their mean size; the sign is right in 20, 19 and 20 of 20.", "1/ε with doping or alloying, in rutile, perovskites and MgO, where Al in rutile has only a sign, in r²SCAN+rVV10, PBEsol and the LDA: 7 changes are off by 132%, 122% and 136% of their mean size (mark 50%); the sign is right in 8, 5 and 7 of 10 (mark 80%). That misses. Scored again afterwards, with each polar cell's own permittivity: 7 changes are off by 62%, 72% and 63% of their mean size; the sign is right in 8, 6 and 7 of 10.", "Whether a crystal, alloy or strained film is ferroelectric when cold, in r²SCAN+rVV10, PBEsol and the LDA: it's right in 17, 15 and 17 of 19 (mark 80%). That passes.", "SrTiO₃'s permittivity between ±1 MV/cm at room temperature, from a fit that is probably extrapolated, and which of two directions in rutile a field lowers more, in r²SCAN+rVV10, PBEsol and the LDA: 1 value is off by 39%, 54% and 17%, or with signs 39%, 54% and 17% (mark 30%); the sign is right in 1, 1 and 1 of 1 (mark 100%). That misses.", "Undoped oxides' soft modes at room temperature, in r²SCAN+rVV10, PBEsol and the LDA: 11 values are off by a mean 17%, 27% and 15%, or with signs −14%, −27% and −9% (mark 15%). That misses.", "Undoped oxides' lattice constants at room temperature, in r²SCAN+rVV10, PBEsol and the LDA: 12 values are off by a mean 0.2%, 0.3% and 1.2%, or with signs −0.2%, −0.3% and −1.2% (mark 0.5%). That passes.", "Undoped oxides' optical permittivity, which for the first method is PBEsol's on its structure, in r²SCAN+rVV10, PBEsol and the LDA: 7 values are off by a mean 15%, 16% and 15%, or with signs 15%, 16% and 15% (mark 10%). That misses.", "Undoped oxides' gaps, mostly optical ones, in HSE06, the dielectric-dependent hybrid, r²SCAN+rVV10, PBEsol and the LDA: 18 values are off by a mean 8%, 6%, 29%, 42% and 40%, or with signs −2.6%, 3.0%, −29%, −42% and −40% (mark 10%); 11 changes are off by 38%, 20%, 38%, 48% and 43% of their mean size (mark 50%); the sign is right in 10, 11, 10, 9 and 10 of 11 (mark 80%). That passes.", "Undoped SrTiO₃ is slightly ferroelectric here in r²SCAN+rVV10 and PBEsol, but not in the LDA, so a change that undoes this can raise its permittivity. The real crystal isn't polar even when cold, because of its ions' quantum motion, which is left out here.", "A ferroelectric cell's permittivity is that of one frozen domain. So a dopant or strain that makes it more polar can lower it here, and yet raise it at room temperature, by bringing the Curie point nearer. No such permittivity has a check against measurements.", "A finer k-mesh moved a soft mode's force constant by up to 0.1 eV/Å² in rutile, anatase and SrTiO₃, which is about 3% of a permittivity of 100, and 30% of one of 1,000. Equivalent axes can differ by as much. Four cases were repeated whole on finer meshes, which moved their gaps by under 1%.", "In the first 63 repeats in Quantum ESPRESSO, with other potentials, PBEsol's 1/ε differed by a median 3%. Soft crystals differed more: KTaO₃'s permittivity was about 330 here and 2,500 there, and BaO's 109 and 75.", "A doped cell is one arrangement, and not an average over them. So the arrangement, and the cell's shape, can decide the sign of a change, and of a trend with the share.", "The learned potential slightly favours polar forms. Of the first 135 cells that were searched again from another seed, two ended lower, by 1 and 4 meV per formula unit. "], "doubts": ["Some of these results are doubtful; see the notes after them."], "static_permittivity_along_a_b_c": {"r²SCAN+rVV10": [43.2, 79.8, 79.8], "PBEsol": [43.5, 79.7, 79.7], "LDA": [54.4, 97.3, 97.3]}, "mean_static_permittivity": {"r²SCAN+rVV10": 67.6, "PBEsol": 67.6, "LDA": 83.0}, "principal_static_permittivities": {"r²SCAN+rVV10": [39.9, 80.3, 82.6], "PBEsol": [41.1, 79.3, 82.6], "LDA": [52.8, 95.0, 101]}, "optical_permittivity_along_a_b_c": {"PBEsol on the r²SCAN+rVV10 structure": [5.36, 5.62, 5.62], "PBEsol": [5.35, 5.6, 5.6], "LDA": [5.52, 5.72, 5.72]}, "along c (the most polarisable axis in PBEsol)": {"static_permittivity's_numerical_range": {"r²SCAN+rVV10": [76.1, 84.4], "PBEsol": [75.5, 85.4], "LDA": [91.3, 106]}, "permittivity_between_fields_of_±1_MV_per_cm": {"r²SCAN+rVV10": 163, "PBEsol": 171, "LDA": 152}, "polarisation_gained_in_each_field_uC_per_cm2": {"r²SCAN+rVV10": [5.51, 23.26], "PBEsol": [5.63, 24.52], "LDA": [6.28, 20.38]}, "energy_stored_in_each_field_J_per_cm3": {"r²SCAN+rVV10": [2.57, 6.42], "PBEsol": [2.65, 8.44], "LDA": [2.9, 8.22]}}, "soft_mode_along_a_b_c_per_cm": {"r²SCAN+rVV10": [155, 185, 185], "PBEsol": [149, 185, 185], "LDA": [156, 181, 181]}, "its_share_of_the_ions'_permittivity": {"r²SCAN+rVV10": [0.1, 0.15, 0.15], "PBEsol": [0.15, 0.18, 0.18], "LDA": [0.14, 0.11, 0.11]}, "the_cell's_lowest_and_highest_optical_vibration_per_cm": {"PBEsol": [63, 820]}, "gap_eV": {"r²SCAN+rVV10": 2.78, "PBEsol": 2.41, "LDA": 2.27, "HSE06": 3.91, "dielectric-dependent hybrid": 4.03}, "dielectric-dependent_hybrid's_share_of_exact_exchange": 0.181, "space_group": {"r²SCAN+rVV10": "Cc, with a polar distortion", "PBEsol": "Cc, with a polar distortion", "LDA": "Cc, with a polar distortion"}, "a_b_c_A": {"r²SCAN+rVV10": [4.001, 3.974, 3.974], "PBEsol": [3.994, 3.965, 3.965], "LDA": [3.939, 3.932, 3.932]}, "angles_deg": {"r²SCAN+rVV10": [89.8, 90.1, 89.9], "PBEsol": [89.8, 90.1, 89.9], "LDA": [89.8, 90.0, 90.0]}, "volume_per_formula_unit_A3": {"r²SCAN+rVV10": 63.2, "PBEsol": 62.78, "LDA": 60.9}, "mean_polar_shift_of_Ti_along_a_b_c_A": {"r²SCAN+rVV10": [-0.137, -0.065, 0.065], "PBEsol": [-0.142, -0.069, 0.069], "LDA": [-0.113, -0.058, 0.058]}, "polarisation_of_the_ions'_shifts_by_formal_charges_uC_per_cm2": {"r²SCAN+rVV10": 18.7, "PBEsol": 20.3, "LDA": 16.7}, "mean_angle_at_the_anions_that_join_octahedra_deg": {"r²SCAN+rVV10": 167.6, "PBEsol": 166.6, "LDA": 166.8}, "what_explains_them_in_r²SCAN+rVV10": {"by_element": {"Ba": {"mean_bond_A": 2.828, "shortest_bond_A": 2.69, "coordination": 11.2, "largest_shift_A": 0.12, "mean_PBEsol_born_charge_along_a_b_c_e": [2.76, 2.7, 2.7]}, "Sr": {"mean_bond_A": 2.737, "shortest_bond_A": 2.525, "coordination": 10.5, "largest_shift_A": 0.18, "mean_PBEsol_born_charge_along_a_b_c_e": [2.55, 2.57, 2.57]}, "Ti": {"mean_bond_A": 1.946, "shortest_bond_A": 1.837, "coordination": 5.4, "largest_shift_A": 0.17, "mean_PBEsol_born_charge_along_a_b_c_e": [5.89, 6.39, 6.39]}, "Zr": {"mean_bond_A": 2.069, "shortest_bond_A": 2.028, "coordination": 6.0, "largest_shift_A": 0.04, "mean_PBEsol_born_charge_along_a_b_c_e": [6.08, 6.6, 6.6]}, "O": {"largest_shift_A": 0.41, "mean_PBEsol_born_charge_along_a_b_c_e": [-2.85, -3.02, -3.02]}}, "framework's_bonds": {"ideal": 48, "lost": 0, "new": 0}, "valence_edge": {"over_the_mean_potential_at_the_oxygen_cores_eV": 122.04, "elements'_shares": {"O": 0.98}}, "conduction_edge": {"over_the_mean_potential_at_the_oxygen_cores_eV": 124.82, "elements'_shares": {"Ti": 0.88, "O": 0.09}}}, "changes": {"from": "perovskite SrTiO₃, stress-free", "1000 over the mean static permittivity": {"r²SCAN+rVV10": 13.3, "PBEsol": 11.7, "LDA": 10.5, "methods_agree_on_the_sign": "yes"}, "the permittivity between fields of ±1 MV/cm along the most polarisable axis": {"r²SCAN+rVV10": -76.0, "PBEsol": -96.0, "LDA": -43.0, "methods_agree_on_the_sign": "yes"}, "the gap, in eV": {"r²SCAN+rVV10": 0.4, "PBEsol": 0.29, "LDA": 0.29, "HSE06": 0.42, "dielectric-dependent hybrid": 0.61, "methods_agree_on_the_sign": "yes"}}, "r²SCAN+rVV10_structure": {"cell_A": [[8.002, 0.004, -0.004], [0.004, 7.949, 0.012], [-0.004, 0.012, 7.949]], "fractional_positions": {"Ba": "0.9972 0.9928 0.0058; 0.4972 0.9942 0.0072", "Sr": "0.9954 0.9866 0.4934; 0.9902 0.5070 0.0135; 0.9925 0.5023 0.4962; 0.4902 0.9865 0.4930; 0.4954 0.5066 0.0134; 0.4925 0.5038 0.4977", "Ti": "0.2353 0.2460 0.2518; 0.2412 0.7399 0.2583; 0.2372 0.7437 0.7553; 0.7372 0.2447 0.2563; 0.7412 0.7417 0.2601; 0.7353 0.7482 0.7540", "Zr": "0.2511 0.2521 0.7497; 0.7511 0.2503 0.7479", "O": "0.2834 0.2555 0.0095; 0.0077 0.2556 0.2227; 0.2527 0.0031 0.2584; 0.2215 0.2644 0.4899; 0.0028 0.2939 0.7789; 0.2274 0.9909 0.7380; 0.2503 0.7486 0.9982; 0.0043 0.7488 0.2545; 0.2525 0.5052 0.2458; 0.2549 0.7446 0.4951; 0.0085 0.7175 0.7446; 0.2939 0.5110 0.7498; 0.7274 0.2620 0.0091; 0.5085 0.2554 0.2825; 0.7503 0.0018 0.2514; 0.7939 0.2502 0.4890; 0.5028 0.2211 0.7061; 0.7834 0.9905 0.7445; 0.7527 0.7416 0.9969; 0.5043 0.7455 0.2512; 0.7549 0.5049 0.2554; 0.7525 0.7542 0.4948; 0.5077 0.7773 0.7444; 0.7215 0.5101 0.7356"}}, "notes_on_the_results": {"doubts": ["In r²SCAN+rVV10, PBEsol and the LDA a field of 1 MV/cm seems to switch the cell to another polarisation or form, which may even lie slightly lower, so the permittivity between the fields includes that jump, and may not be reversible.", "In r²SCAN+rVV10, PBEsol and the LDA the cell is polar, so its permittivity may be a frozen ferroelectric's, and far from that at room temperature."]}, "run_times": ["a search with the learned potential PET-MAD, 3 runs (20 to 40 atoms): 70 to 202 s each on 16 vCPUs (AMD EPYC, Intel Xeon).", "PBEsol relaxation in VASP, 5 runs (40 atoms): 310 to 1,269 s each on 32 vCPUs (AMD EPYC, Intel Xeon).", "PBEsol forces on displaced atoms in VASP, 7 runs (40 atoms): 1,277 to 3,061 s each on 32 vCPUs (AMD EPYC, Intel Xeon).", "r²SCAN+rVV10 relaxation in VASP, 2 runs (40 atoms): 621 to 1,747 s each on 32 vCPUs (AMD EPYC).", "PBEsol permittivity and Born charges by perturbation theory in VASP, 2 runs (40 atoms): 2,071 to 3,435 s each on 32 vCPUs (AMD EPYC).", "r²SCAN+rVV10 forces on displaced atoms in VASP, 5 runs (40 atoms): 798 to 1,554 s each on 32 vCPUs (AMD EPYC).", "r²SCAN+rVV10 relaxation under constant forces in VASP, 6 runs (40 atoms): 655 to 2,001 s each on 32 vCPUs (AMD EPYC, Intel Xeon).", "r²SCAN+rVV10 levels on a fine mesh in VASP (40 atoms): 1,156 s on 32 vCPUs (AMD EPYC).", "PBEsol relaxation under constant forces in VASP, 2 runs (40 atoms): 481 to 893 s each on 32 vCPUs (AMD EPYC, Intel Xeon).", "PBEsol levels on a fine mesh in VASP, 2 runs (40 atoms): 507 to 707 s each on 32 vCPUs (AMD EPYC, Intel Xeon).", "LDA relaxation in VASP (40 atoms): 745 s on 32 vCPUs (AMD EPYC).", "LDA forces on displaced atoms in VASP, 3 runs (40 atoms): 900 to 1,059 s each on 32 vCPUs (AMD EPYC, Intel Xeon).", "LDA permittivity and Born charges by perturbation theory in VASP (40 atoms): 2,437 s on 32 vCPUs (AMD EPYC).", "LDA relaxation under constant forces in VASP, 2 runs (40 atoms): 525 to 1,206 s each on 32 vCPUs (AMD EPYC).", "LDA levels on a fine mesh in VASP (40 atoms): 440 s on 32 vCPUs (Intel Xeon).", "HSE06 single point in VASP, 3 runs (20 to 40 atoms): 317 to 926 s each on 32 vCPUs (AMD EPYC, Intel Xeon).", "dielectric-dependent hybrid single point in VASP (40 atoms): 820 s on 32 vCPUs (AMD EPYC).", "PBEsol relaxation in VASP, 6 runs (20 atoms): 125 to 1,376 s each on 16 vCPUs (AMD EPYC, Intel Xeon).", "PBEsol forces on displaced atoms in VASP, 3 runs (20 atoms): 1,087 to 1,289 s each on 16 vCPUs (AMD EPYC).", "r²SCAN+rVV10 relaxation in VASP, 4 runs (20 atoms): 293 to 1,271 s each on 16 vCPUs (AMD EPYC, Intel Xeon).", "PBEsol permittivity and Born charges by perturbation theory in VASP, 2 runs (20 atoms): 784 to 1,308 s each on 16 vCPUs (AMD EPYC).", "r²SCAN+rVV10 forces on displaced atoms in VASP, 5 runs (20 atoms): 593 to 1,099 s each on 16 vCPUs (AMD EPYC).", "LDA relaxation in VASP, 2 runs (20 atoms): 296 to 856 s each on 16 vCPUs (AMD EPYC).", "LDA forces on displaced atoms in VASP, 3 runs (20 atoms): 135 to 508 s each on 16 vCPUs (AMD EPYC).", "PBEsol levels on a fine mesh in VASP, 2 runs (20 atoms): 147 to 176 s each on 16 vCPUs (AMD EPYC, Intel Xeon)."]}